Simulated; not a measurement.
{"formula": "Ba2SiSe5", "space_group": "Cm", "property": "spin–orbit splittings at the band edges", "method": {"name": "r²SCAN with spin–orbit coupling", "program": "dft", "known_error": "In our tests on 11 semiconductors with no atom heavier than tellurium, r²SCAN's split-off energies were typically 5% under the measured ones (in Carrier and Wei, arXiv:cond-mat/0403409), while its gaps are usually too narrow, and its spin splittings have had only one test against measurement (Sakano et al., arXiv:1205.3005)."}, "notes": ["The bands, and so the gap, were made self-consistent with spin–orbit coupling, with no atom moved.", "Coordinates of k are in the reciprocal axes of the conventional cell.", "The remaining notes are on the crystal's structure and ground state.", "The gap in r²SCAN+rVV10 is typically 20 to 30% too narrow, by our tests."], "structure": {"cell": {"a": 8.641, "b": 10.476, "c": 7.072, "beta": 130.83}, "sites": [["Ba", "4b", 0, 0.2386, 0], ["Si", "2a", 0.1304, 0, 0.6521], ["Se", "2a", 0.3118, 0, 0.0674], ["Se", "2a", 0.3474, 0, 0.5579], ["Se", "2a", 0.6891, 0, 0.9431], ["Se", "4b", 0.4771, 0.3085, 0.5077]], "relaxed_in": "r²SCAN+rVV10", "starting_structure": "a calculated one from the Alexandria database"}, "values": {"r²SCAN_gap_without_the_coupling_eV": 1.2, "r²SCAN_gap_with_the_coupling_eV": 1.13, "valence_top_at": "near k = (0.08, 0, 0.17)", "conduction_bottom_at": "near k = (0.29, 0, 0.25)", "valence_spin_splitting_meV": 62, "conduction_spin_splitting_meV": 22}, "ground_state": {"method": "r²SCAN+rVV10", "program": "dft", "energy_above_hull_meV_per_atom": 88, "magnetic_order": "none"}, "notes_on_the_results": {"notes": ["Without the coupling, neither edge is a threefold level that lies clear of the other bands, so no split-off energy is given.", "Spins at the valence edge: the band's two branches lie 62 meV apart, with their spins along [0 1 0]. The edge is a valley away from the k-points at which time reversal makes them meet, so it has no linear coefficient. Of such points the band comes nearest to the edge at the zone-boundary point k = (0, 0, 0.5), 76 meV lower, near which its branches part by 2αk, with α of 0.11 eV Å along [0 1 0], 0.09 roughly along [2 0 3], and next to nothing at right angles to both.", "Spins at the conduction edge: the band's two branches lie 22 meV apart, with their spins along [0 1 0]. The edge is a valley away from the k-points at which time reversal makes them meet, so it has no linear coefficient. Of such points the band comes nearest to the edge at the zone-boundary point k = (0, 0, 0.5), 44 meV higher, near which its branches part by 2αk, with α of 0.10 eV Å along [2 0 1], 0.08 along [0 1 0], and next to nothing at right angles to both."]}, "run_times": {"this_property": ["r²SCAN single point, 2 runs (8 atoms): 9 s (45 k-points) and 22 s (168 k-points) on 4 vCPUs (AMD EPYC).", "r²SCAN single point with band energies, 3 runs (8 atoms, 45 k-points): from 11 s (bands at 10 k-points) to 22 s (bands at 70 k-points) on 4 vCPUs (AMD EPYC), summing to 47 s.", "r²SCAN+SOC single point with band energies (8 atoms, 45 k-points, with a search for the band edges over many further k-points): 30 s on 16 vCPUs (AMD EPYC).", "Together these used 13 vCPU-minutes."]}}